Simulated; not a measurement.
{"property": "core-level binding energies and their shifts (XPS)", "surface": "amorphous HfO₂ with 6.7 OH per nm²", "species": "CF2 (difluorocarbene), adsorbed whole. Its C is bonded to 1 Hf and 1 O of the surface; 1 of its F is bonded to 1 Hf of the surface. Within the slab 1 Hf–O bond opened.", "structure_from": "r²SCAN+rVV10 in our DFT code relaxed it, after a search with a learned potential. It's the lowest structure found in which the adsorbate stays whole, but the search also met a lower product of a reaction. In that functional it lies at -1.76 eV from the clean slab and the free adsorbate.", "series": ["Core levels after adsorption of CFx on amorphous HfO₂ with 6.7 OH per nm², changing the number of F", "Core levels after adsorption of CF2 on hydroxylated amorphous oxides, changing the oxide", "Core levels after adsorption of CF2 on hydroxylated HfO₂, changing its form and face", "Core levels after adsorption of CF2 on amorphous HfO₂, changing how the surface is ended"], "slab": "The slab was cut from a glass that the learned potential PET-MAD-S 1.6 quenched from the melt, and that r²SCAN+rVV10 relaxed to zero stress. Its lower part is held, and carries three split water molecules. That potential placed the water, and annealed the slab, and r²SCAN+rVV10 then chose among several forms. Here its cell has 63 O, 28 Hf, 14 H, C and 2 F in all, on 1.19 nm², which makes 0.84 of the added species per nm². This is one patch of 1.2 nm² of one glass, whose sites differ from each other and from other patches'.", "definition": "A binding energy is the energy that takes one electron out of that atom's core shell, with the other electrons relaxed and the nuclei held, as in the main line of an X-ray photoelectron spectrum (XPS). It counts from the clean face's vacuum level, with the substrate's own lines held where they are on the clean face, as spectra are aligned in practice. A measured spectrum counts from the sample's Fermi level, and so lies several eV lower, so it's the distances between the lines here, the substrate's included, that compare with one. A shift is this line less the other, so that a positive one is a higher binding energy. Its initial-state part is the change in the depth of the shell's Kohn–Sham level without a hole, and its final-state part is the rest, which is negative where the hole is better screened. Satellites, multiplets and vibrations are left out.", "method": "Plane-wave PAW DFT in VASP 6.6.1, in r²SCAN, HSE06 and PBEsol, all on that one structure, with a cutoff of 450 eV, real-space projectors, Gaussian smearing of 0.05 eV, the Γ point, and the Coulomb kernel cut off across the vacuum. The PAW files are O, Hf_sv_GW, H, C and F. Each energy is the difference of two self-consistent total energies, with and without the hole (ΔSCF). The hole is spherical and has no spin, and the rest of the core is frozen. The runs have no spin. The electron leaves the slab. Our own classical correction turns the thin slab, with a hole in every cell, into a thick solid with one hole. It treats the hole as a charge in a layered dielectric (after Komsa and Pasquarello, Phys. Rev. Lett. 110, 095505, 2013), whose permittivity is the slab's own answer to a field in r²SCAN. With a hole the bands' fillings are held, with few or no empty bands, so VASP's warnings of too few bands and of their order are expected. The energy is minimised until a step gains under 3 meV, or for at most 16 steps (twice, if those still gain over 30), in PBEsol from the ground state's orbitals, and then in each other functional from the last one's. That aims at the state which grows out of the ground state, though where the hole pulls an empty level down, electrons can drift into it. Charges are Bader's, from critic2, and count the hole's own. They're only a rough guide to a shift, since a hole makes its atom's basin swell, and the border between two atoms of one element moves easily. So a species' gain of Bader electrons overstates what the hole draws from the slab, most of all where its atom is bonded to the surface. A bond here is a distance within about 0.4 Å of the sum of two covalent radii.", "scale": "The calculation gives only differences, so each functional is made to match one measured line of each element, which no shift depends on: F 1s at 694.31 eV in HF gas (as given by Beach, 1985); C 1s at 290.84 eV in CH4 gas (as given by Wang and Chong, 2025); Hf 4f7/2 at 14.2 eV from the Fermi level in hafnium (as given by the X-Ray Data Booklet), with HSE06 made to match r²SCAN on HfCl4 gas instead; O 1s at 539.9 eV in H2O gas (as given by Ozaki et al., 2016). ", "known_errors": "Our lab check was on OH, water and small molecules on oxides, half of them on TiO₂. r²SCAN missed 14 measured shifts between two lines of one element in one sample by 0.30 eV on average, or 11% of their mean size (HSE06 by 0.31 eV and PBEsol by 0.29 eV), and by 1.1 at most, and had the right sign in 14 of the 14 of 0.2 eV or more. It missed 4 distances between lines of unlike elements by 0.34 eV on average, or 0.16% (HSE06 by 0.26 eV and PBEsol by 0.53 eV), and by 0.5 at most. That met our own marks. It had no case like this one, with such a species on this sort of substrate, so these values' errors may be larger. A transition metal's own line in a compound is less sure: r²SCAN missed 6 measured shifts of Ti, Cr, Fe and Co between gases by 0.45 eV on average, or 18% (HSE06 by 0.30 eV). The scale of Hf is set in a metallic crystal, and carries over to other materials less well. On such scales r²SCAN's binding energies of gases were off from measurements by -0.1 to +0.1 eV for Sn, -1.2 to -0.3 eV for Ti, -1.1 to -0.3 eV for Cr, +0.3 to +0.4 eV for Fe and +0.2 to +0.9 eV for Co (at most 0.3%), and no other element was tested. A distance between such a line and another element's has that error too, and shifts between like compounds should be surer. On the molecules by which we chose the PAW files, r²SCAN's shifts differed on average from those of all-electron PySCF, whose whole core relaxes, by 0.03 eV for F (3%; 8 molecules; 0.01 eV in the final-state part alone), 0.05 eV for C (1%; 10 molecules; 0.03 eV in the final-state part alone), 0.04 eV for Hf (2%; 3 molecules; 0.25 eV in the final-state part alone) and 0.03 eV for O (2%; 8 molecules; 0.05 eV in the final-state part alone). In tests on a few insulators and semiconductors, a line moved by 0.03 eV on average and 0.16 at most with the holes twice as far apart, at the same coverage (21 holes, in PBEsol); by 0.03 eV on average and 0.10 at most with a thicker slab (9 holes, in PBEsol); by 0.01 eV on average and 0.08 at most with a finer k-mesh (15 holes, in PBEsol); by 0.03 eV on average and 0.13 at most with a cutoff of 600 eV and exact projectors (9 holes, in r²SCAN). Between our thin slabs of one compound, the distance of the substrate's own lines from each other varies by up to about 0.4 eV (0.7 in SrTiO₃). No shift of a surface species from a free molecule was checked against measurements, and such a one also has the error of the face's vacuum level. The lines are for this coverage, and include the field of the species in the other cells. In three PBEsol tests outside metals, a quarter of the coverage moved a line by 0.14 to 0.37 eV, or 14 to 27% of the species' change to the vacuum level. A line also depends on its structure: bonds 0.02 Å shorter moved one molecule's Hf 4f by 0.22 eV.", "doubts_on_the_structure": ["It counts as whole, but has 1 C–F bond stretched by over 18%, and so has gone part of the way to a reaction."], "substrate": {"about": "Its own lines are of a hole on one atom near the clean slab's middle, which is only 6 Å under its outermost atoms, moved by their initial-state shifts to the mean of that element's atoms there.", "binding_energy_eV": {"Hf 4f7/2": {"r²SCAN": 20.53, "HSE06": 20.5, "PBEsol": 20.19}, "O 1s": {"r²SCAN": 534.35, "HSE06": 534.35, "PBEsol": 534.51}}, "standard_deviation_of_those_atoms'_levels_in_r²SCAN_eV": {"Hf": 0.2, "O": 0.3}, "electronic_permittivity_in_the_slab's_middle_in_r²SCAN": 4.4, "change_of_the_vacuum_level_from_the_clean_face's_in_r²SCAN_eV": 0.31}, "lines": [{"line": "F 1s", "atom": "F1", "which_is": "F in CF2, bonded to C, and to Hf of the surface", "atoms_like_it_with_itself": 1, "bond_lengths_ang": {"C": [1.54], "surface Hf": [2.29]}, "height_over_the_clean_face's_outermost_heavy_atom_ang": -1.4, "binding_energy_eV": {"r²SCAN": 689.69, "HSE06": 689.65, "PBEsol": 689.75}, "shifts": [{"from": "free CF2's F bonded to C", "eV": {"r²SCAN": -5.79, "HSE06": -5.82, "PBEsol": -5.78}, "initial-state_part_in_r²SCAN_eV": -3.02, "final-state_part_in_r²SCAN_eV": -2.77}], "in_r²SCAN": {"bader_charge_without_and_with_the_hole_e": [-0.65, 0.02], "species'_gain_of_bader_electrons_with_the_hole": 0.3, "correction_for_the_hole's_images_already_included_eV": 2.53}}, {"line": "C 1s", "atom": "C2", "which_is": "C in CF2, bonded to 2 F, and to O and Hf of the surface", "atoms_like_it_with_itself": 1, "bond_lengths_ang": {"F": [1.36, 1.54], "surface O": [1.35], "surface Hf": [2.34]}, "height_over_the_clean_face's_outermost_heavy_atom_ang": -1.9, "binding_energy_eV": {"r²SCAN": 292.98, "HSE06": 293.29, "PBEsol": 292.95}, "shifts": [{"from": "free CF2's C bonded to 2 F", "eV": {"r²SCAN": -5.21, "HSE06": -5.28, "PBEsol": -5.17}, "initial-state_part_in_r²SCAN_eV": -1.97, "final-state_part_in_r²SCAN_eV": -3.24}], "in_r²SCAN": {"bader_charge_without_and_with_the_hole_e": [1.22, 0.62], "species'_gain_of_bader_electrons_with_the_hole": 0.91, "correction_for_the_hole's_images_already_included_eV": 2.49}}, {"line": "F 1s", "atom": "F3", "which_is": "F in CF2, bonded to C", "atoms_like_it_with_itself": 1, "bond_lengths_ang": {"C": [1.36]}, "height_over_the_clean_face's_outermost_heavy_atom_ang": -0.8, "binding_energy_eV": {"r²SCAN": 690.69, "HSE06": 690.7, "PBEsol": 690.72}, "shifts": [{"from": "free CF2's F bonded to C", "eV": {"r²SCAN": -4.79, "HSE06": -4.77, "PBEsol": -4.8}, "initial-state_part_in_r²SCAN_eV": -2.76, "final-state_part_in_r²SCAN_eV": -2.03}], "in_r²SCAN": {"bader_charge_without_and_with_the_hole_e": [-0.69, 0.05], "species'_gain_of_bader_electrons_with_the_hole": 0.3, "correction_for_the_hole's_images_already_included_eV": 2.63}}, {"line": "Hf 4f7/2", "atom": "Hf4", "which_is": "surface Hf bonded to 6 O, and to C of the species", "atoms_like_it_with_itself": 1, "bond_lengths_ang": {"O": [2.08, 2.08, 2.11, 2.17, 2.18, 2.28], "species C": [2.34]}, "height_over_the_clean_face's_outermost_heavy_atom_ang": -3.8, "binding_energy_eV": {"r²SCAN": 20.52, "HSE06": 20.49, "PBEsol": 20.17}, "shifts": [{"from": "the substrate's own line", "eV": {"r²SCAN": -0.01, "HSE06": 0.0, "PBEsol": -0.02}, "initial-state_part_in_r²SCAN_eV": -0.02, "final-state_part_in_r²SCAN_eV": 0.01}], "in_r²SCAN": {"bader_charge_without_and_with_the_hole_e": [2.57, 2.68], "correction_for_the_hole's_images_already_included_eV": 2.33}}, {"line": "O 1s", "atom": "O5", "which_is": "surface O bonded to 2 Hf, and to C of the species", "atoms_like_it_with_itself": 1, "bond_lengths_ang": {"Hf": [2.15, 2.28], "species C": [1.35]}, "height_over_the_clean_face's_outermost_heavy_atom_ang": -2.3, "binding_energy_eV": {"r²SCAN": 536.1, "HSE06": 536.12, "PBEsol": 536.2}, "shifts": [{"from": "the substrate's own line", "eV": {"r²SCAN": 1.75, "HSE06": 1.77, "PBEsol": 1.69}, "initial-state_part_in_r²SCAN_eV": 1.0, "final-state_part_in_r²SCAN_eV": 0.75}], "in_r²SCAN": {"bader_charge_without_and_with_the_hole_e": [-1.3, -0.76], "correction_for_the_hole's_images_already_included_eV": 2.46}}, {"line": "Hf 4f7/2", "atom": "Hf6", "which_is": "surface Hf bonded to 6 O, and to F of the species", "atoms_like_it_with_itself": 1, "bond_lengths_ang": {"O": [2.0, 2.07, 2.09, 2.16, 2.17, 2.28], "species F": [2.29]}, "height_over_the_clean_face's_outermost_heavy_atom_ang": -3.1, "binding_energy_eV": {"r²SCAN": 20.96, "HSE06": 20.97, "PBEsol": 20.6}, "shifts": [{"from": "the substrate's own line", "eV": {"r²SCAN": 0.43, "HSE06": 0.47, "PBEsol": 0.41}, "initial-state_part_in_r²SCAN_eV": 0.28, "final-state_part_in_r²SCAN_eV": 0.15}], "in_r²SCAN": {"bader_charge_without_and_with_the_hole_e": [2.65, 2.8], "correction_for_the_hole's_images_already_included_eV": 2.39}}], "agreement_of_the_functionals": {"shifts_whose_sign_they_agree_on": 5, "shifts_whose_sign_they_disagree_on": 0, "other_shifts_within_0.1_eV_of_zero_in_one_or_more": 1, "their_mean_span": "0.06 eV, or 2% of the shifts' mean size"}, "clean_face's_top_atoms'_binding_energies_in_r²SCAN_eV": ["O bonded to H and 2 Hf, 2.6 Å deep: 535.39", "O bonded to H and 2 Hf, 1.3 Å deep: 536.52", "Hf bonded to 6 O, 3.3 Å deep: 20.79", "O bonded to H and Hf, 1.5 Å deep: 535.20", "Hf bonded to 7 O, 3.3 Å deep: 20.74", "O bonded to 3 Hf, 3.4 Å deep: 534.43", "O bonded to 4 Hf, 3.5 Å deep: 533.94", "O bonded to 4 Hf, 3.2 Å deep: 534.44"], "structure": {"about": "In Å, with z along the outward normal. The atoms with lines are numbered, and the rest of the species and the slab's nearest atoms follow.", "cell_ang": [[11.045, 0.0, 0.0], [-0.301, 10.819, 0.0], [0.0, 0.0, 24.0]], "atoms": ["F1 0.00 0.00 0.00", "C2 -0.16 1.44 -0.53", "F3 -0.42 2.12 0.63", "Hf4 -1.57 1.42 -2.40", "O5 1.12 1.66 -0.89", "Hf6 1.51 -0.45 -1.67", "O 2.72 -1.99 -2.07", "O 2.50 0.90 -2.89", "O -1.95 3.36 -1.75", "O -2.20 -0.37 -1.55", "O 2.63 -0.75 0.07", "O -3.66 1.58 -2.30", "Hf 1.87 3.00 -2.39", "O -0.13 -0.23 -3.06", "O -2.20 0.86 -4.40", "O 0.29 -2.21 -1.32", "O -0.01 2.66 -3.30", "H 2.17 3.47 0.35", "O 2.74 3.62 -0.40", "H 2.69 -0.30 0.91", "Hf -4.19 1.50 -4.38", "Hf -1.31 -2.02 -2.49", "Hf -4.20 -0.55 -1.74", "H 1.20 -3.09 0.56", "Hf 3.73 -2.56 -0.24", "Hf -3.93 3.80 -1.99", "Hf -1.03 4.68 -3.12", "O -1.83 3.76 -4.86", "O 1.12 -5.97 -2.06", "Hf 1.40 -3.87 -1.95"]}, "run_times": ["the ground state of a slab in VASP, in PBEsol and then r²SCAN and then HSE06, with its answer to a field (108 atoms): 2,026 s on 16 vCPUs (Intel Xeon).", "a core hole of a slab in VASP, in PBEsol and then r²SCAN and then HSE06, 6 runs (108 atoms): 1,054 to 1,662 s each on 16 vCPUs (AMD EPYC, Intel Xeon)."]}